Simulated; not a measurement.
{"formula": "ErPtSb", "space_group": "F-43m", "property": "surface energy and band edges", "of": {"face": "(1 0 0)", "terminations": ["Pt, with ErSb at 1.63 Å beneath it as cut", "ErSb, with Pt at 1.63 Å beneath it as cut"]}, "method": {"name": "r²SCAN on a slab, with HSE06 for the band edges that are marked so", "program": "our DFT code", "known_error": "In our tests on ten faces, ionisation energies were on average 0.4 eV off in HSE06 and 0.8 in r²SCAN, and up to 1.1 and 1.7 too low (MgO), and seven faces' affinities 0.3 and 0.4 eV off on average, and up to 0.9 and 1.2; the surface energy is untested."}, "notes": ["The band edges given are the crystal's own.", "The surface stress is rough: in our test on one face of a metal, it went from 0.8 to 1.9 N/m with the mesh and the thickness.", "The cut breaks 9.4 Er–Pt (2.83 Å), 9.4 Er–Sb (3.26 Å) and 9.4 Pt–Sb (2.83 Å) bonds per nm², for the two new faces together.", "The slab's two sides differ, so its energy and stress are their means, and any pair of numbers is in the order of the terminations.", "The band edges leave out the 4f levels of Er, which may really lie in the gap and set the ionisation energy or the affinity.", "The slab is bare and stoichiometric. A learned potential (PET-OMat) chose its cut and starting positions, from which r²SCAN relaxed it, with its middle held. A reconstruction may have been missed.", "The remaining notes are on the crystal's structure and ground state.", "Er is calculated as trivalent, with its 4f electrons held in the core, so their moment and levels are left out. Its PAW file is pslibrary's, regenerated with an added f projector that was set by agreement with VASP.", "The ground state's band edges weren't searched for again with spin–orbit coupling, so its gap with that may be too wide. The ground state's two gaps alone don't show whether spin–orbit coupling has inverted the bands.", "With spin–orbit coupling a gap in r²SCAN is usually too narrow, unless the bands are inverted, so it needn't be nearer the real one than the gap without.", "The ground state's values with spin–orbit coupling are our DFT code's without it, plus the changes that VASP finds in r²SCAN, since our DFT code can't add it with our PAW files that hold 4f electrons in the core."], "caution": "Some of these results are doubtful; see the notes after them.", "structure": {"cell": {"a": 6.53}, "sites": [["Er", "4a", 0, 0, 0], ["Pt", "4c", 0.25, 0.25, 0.25], ["Sb", "4b", 0.5, 0.5, 0.5]], "relaxed_in": "r²SCAN", "starting_structure": "a calculated one from the Materials Project", "slab": {"atoms": 21, "thickness_A": 22.9, "surface_cell": {"a": 4.62, "b": 4.62, "gamma": 90.0}}}, "values": {"mean_surface_energy_J_per_m2": 1.35, "ionisation_energy_eV": [4.16, 3.48], "electron_affinity_eV": [3.82, 3.14], "ionisation_energy_hse06_eV": [4.21, 3.43], "electron_affinity_hse06_eV": [3.55, 2.76], "work_function_eV": [3.76, 3.08], "mean_tensile_surface_stress_averaged_over_directions_N_per_m": 0.1, "outer_atoms_move_out_from_slab_middle_A": [{"Pt": -0.36}, {"Er": -0.06, "Sb": 0.07}]}, "ground_state": {"method": "r²SCAN", "program": "our DFT code", "energy_above_hull_meV_per_atom": 0, "magnetic_order_without_4f_moments": "none"}, "notes_on_the_results": {"notes": ["The slab has next to no gap, because its faces have states of their own or charge passes between them. Moments or a larger reconstruction could open a gap and lower the energy.", "HSE06 was run on a mesh that is coarse for a slab with no gap, so its band edges are less sure.", "The values leave out spin–orbit coupling, which takes the crystal's gap from 0.34 to 0.11 eV, and can move both band edges. If it inverts the bands, the real face may have states that cross the gap.", "Another cut of this face gives 1.26 J/m².", "The remaining notes are on the crystal's structure and ground state.", "Without spin–orbit coupling, a narrow gap in r²SCAN of a compound of Sb, Te, Hg or Tl can be too wide as well as too narrow."]}, "run_times": {"this_property": ["The learned potential PET-OMat, first guess at the structure, which DFT may not use (3 atoms): 10 s on 4 vCPUs (AMD EPYC).", "The learned potential PET-OMat, screening and relaxations of candidate slabs, 4 runs (at most 128 atoms): from 21 s (1 face) to 1.8 min (8 faces) on 16 vCPUs (AMD EPYC), summing to 3.2 min.", "Our DFT code, r²SCAN relaxation in a fixed cell, 14 runs (cell with vacuum): from 16 s (15 atoms, 25 k-points, 5 steps) to 4.6 min (66 atoms, 20 k-points, 6 steps) on 16 vCPUs (AMD EPYC), summing to 17 min.", "Our DFT code, r²SCAN single point, 17 runs: from 22 s (18 atoms, 144 k-points, cell with vacuum) to 6.6 min (66 atoms, 42 k-points, cell with vacuum) on 16 vCPUs (AMD EPYC), summing to 31 min.", "Our DFT code, r²SCAN single point, 16 runs: from 10 s (3 atoms, 441 k-points) to 98 s (21 atoms, 49 k-points, cell with vacuum) on 4 vCPUs (AMD EPYC), summing to 14 min.", "Our DFT code, r²SCAN single point with band energies, 4 runs (cell with vacuum): from 31 s (21 atoms, 49 k-points, bands at 28 k-points) to 6.4 min (66 atoms, 42 k-points, bands at 17 k-points) on 16 vCPUs (AMD EPYC), summing to 10 min.", "Our DFT code, r²SCAN single point with band energies, 2 runs (3 atoms, bands at 1 k-point): 5 s (7×7×7 k-mesh) and 6 s (6×6×6 k-mesh) on 4 vCPUs (AMD EPYC).", "Our DFT code, HSE06 single point, 5 runs: from 8 s (3 atoms, 6×6×6 k-mesh) to 91 min (30 atoms, 16 k-points, cell with vacuum) on 16 vCPUs (AMD EPYC), summing to 2.6 h.", "Our DFT code, HSE06 single point (48 atoms, 9 k-points, cell with vacuum): 56 min on 32 vCPUs (AMD EPYC).", "Together these used 89 vCPU-hours.", "These runs were for 6 cuts of its faces together."]}}